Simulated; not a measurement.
{"formula": "SrSnO3", "space_group": "R-3c", "property": "phonon spectrum", "method": {"name": "harmonic phonons by finite displacements in r²SCAN", "program": "Our DFT code for the forces and phonopy 4.13 for the dynamical matrices, with our own scripts for the force constants, their interpolation and the sums", "known_error": "In our tests of r²SCAN, 11 of 136 crystals with a measured structure had an imaginary mode, and in 7 crystals whose lowest mode was at 20i to 73i cm⁻¹, VASP's lay within 9 cm⁻¹ of it. Those tests had phonopy's usual interpolation, and not this one, which hasn't been tested against measurement. It's least sure for the softest sound waves, which it can make too stiff or too soft, above all in layers, chains or molecules."}, "notes": ["The force constants are from frozen waves at 4 distinct wavevectors, on a superlattice that is at least 11 Å across.", "The LO–TO splitting is from Born charges and ε∞ found by perturbation theory in our DFT code with r²SCAN.", "The zone's boundary is listed only where a wave doubles the cell.", "A negative frequency is an imaginary one.", "Wavevectors q are in the reciprocal axes of the conventional cell.", "The values leave out spin–orbit coupling.", "The remaining notes are on the crystal's structure and ground state.", "The gap in r²SCAN is typically 20 to 30% too narrow, by our tests."], "caution": "Some of these results are doubtful; see the notes after them.", "values": {"has_imaginary_modes": null, "highest_frequency_cm-1": 767, "optical_frequencies_at_gamma_cm-1": [-4, -4, 96, 106, 143, 143, 167, 167, 212, 212, 237, 237, 262, 262, 271, 319, 319, 336, 346, 401, 401, 516, 516, 631, 657, 657, 767], "frequencies_at_zone_boundary_cm-1": {"q = (0, 1/2, 1)": [61, 86, 94, 106, 114, 122, 128, 134, 158, 164, 204, 212, 222, 231, 265, 266, 271, 310, 329, 330, 338, 377, 428, 446, 518, 641, 644, 653, 710, 747], "q = (1/2, 0, 1/2)": [75, 75, 92, 92, 111, 111, 128, 128, 160, 160, 206, 206, 225, 225, 248, 248, 298, 298, 305, 305, 362, 362, 440, 440, 587, 587, 600, 600, 758, 758], "q = (0, 0, 3/2)": [98, 98, 98, 98, 102, 102, 170, 170, 170, 170, 204, 204, 240, 240, 240, 240, 285, 285, 363, 363, 363, 363, 382, 382, 601, 601, 601, 601, 754, 754]}, "dispersion_cm-1": {"(ζ, 0, 0)": {"ζ = 0": [-4, -4, 0, 0, 0, 96, 105, 143, 162, 167, 167, 212, 217, 237, 237, 262, 271, 275, 319, 336, 346, 401, 401, 448, 516, 516, 631, 657, 745, 767], "ζ = 3/4*": [85, 91, 93, 107, 111, 115, 137, 147, 165, 167, 170, 225, 227, 234, 250, 262, 284, 295, 313, 335, 345, 379, 418, 423, 557, 596, 605, 645, 741, 757], "ζ = 3/2": [61, 86, 94, 106, 114, 122, 128, 134, 158, 164, 204, 212, 222, 231, 265, 266, 271, 310, 329, 330, 338, 377, 428, 446, 518, 641, 644, 653, 710, 747]}, "(ζ, ζ, 0)": {"ζ = 0": [-4, -4, 0, 0, 0, 96, 105, 143, 162, 167, 167, 212, 217, 237, 237, 262, 271, 275, 319, 336, 346, 401, 401, 448, 516, 516, 631, 657, 745, 767], "ζ = 1/24*": [-20, 18, 22, 32, 38, 97, 105, 143, 158, 166, 166, 212, 219, 238, 239, 262, 271, 275, 318, 337, 346, 401, 403, 449, 517, 519, 631, 656, 745, 767], "ζ = 1/3*": [75, 84, 95, 98, 106, 113, 130, 150, 158, 174, 192, 206, 212, 232, 258, 270, 286, 301, 311, 316, 356, 361, 441, 442, 560, 593, 616, 645, 745, 746], "ζ = 1/2": [61, 86, 94, 106, 114, 122, 128, 134, 158, 164, 204, 212, 222, 231, 265, 266, 271, 310, 329, 330, 338, 377, 428, 446, 518, 641, 644, 653, 710, 747]}, "(0, 0, ζ)": {"ζ = 0": [-4, -4, 0, 0, 0, 105, 143, 143, 151, 167, 167, 212, 212, 237, 262, 262, 271, 319, 319, 336, 346, 370, 401, 401, 516, 516, 657, 657, 732, 767], "ζ = 1/8*": [-13, -13, 20, 23, 23, 105, 144, 144, 151, 167, 167, 212, 212, 237, 262, 262, 271, 319, 319, 335, 348, 371, 401, 401, 517, 517, 656, 656, 732, 767], "ζ = 3/4*": [58, 58, 86, 86, 98, 110, 138, 158, 158, 167, 167, 220, 220, 253, 253, 257, 257, 317, 328, 328, 367, 378, 393, 393, 544, 544, 643, 643, 739, 765], "ζ = 3/2": [98, 98, 98, 98, 102, 102, 170, 170, 170, 170, 204, 204, 240, 240, 240, 240, 285, 285, 363, 363, 363, 363, 382, 382, 601, 601, 601, 601, 754, 754]}}, "density_of_states": {"bin_width_cm-1": 40, "percent_of_modes": [0, 4, 16, 9, 8, 8, 10, 8, 6, 4, 4, 2, 0, 3, 3, 5, 3, 0, 5, 1], "percent_imaginary": "<0.1"}, "mean_frequency_cm-1": null, "zero_point_energy_meV_per_atom": null, "vibrational_entropy_J_per_K_mol_atoms": null, "isochoric_heat_capacity_J_per_K_mol_atoms": null}, "structure": {"cell": {"a": 5.75, "c": 13.9}, "sites": [["Sr", "6a", 0, 0, 0.25], ["Sn", "6b", 0, 0, 0], ["O", "18e", 0.4389, 0, 0.25]], "relaxed_in": "r²SCAN", "starting_structure": "a calculated one from the Open Quantum Materials Database"}, "ground_state": {"method": "r²SCAN", "program": "our DFT code", "energy_above_hull_meV_per_atom": 0, "magnetic_order": "none"}, "notes_on_the_results": {"notes": ["For the interpolation, each force constant, apart from the dipoles' part, which is summed by Ewald's method, is shared among its pair's periodic images, with weights that fall as the seventh power of their distance, and the shares are then adjusted to meet Born and Huang's conditions of rotational invariance and zero stress. That leaves the modes at the superlattice's own wavevectors as they were calculated.", "It isn't settled whether any mode is imaginary. The lowest calculated mode is 4i cm⁻¹ at Γ. That mode's stiffness is within the calculation's noise of zero. It has 85% of its kinetic energy on O and 15% on Sr. O moves furthest.", "The optical frequencies at Γ are without the shift of the longitudinal modes, which takes none above the highest.", "The sums over the modes don't count as values, since they need every mode to be real, which is in doubt. With every imaginary mode taken as a real one of the same size, the sums over the zone give a mean frequency of 307 cm⁻¹, a zero-point energy of 57.2 meV per atom, and at 298 K an entropy of 23.4 and a heat capacity of 20.2 J/(K·mol of atoms). The lowest gap in the spectrum runs from 450 to 516 cm⁻¹.", "The dispersion's lines are in the reciprocal axes of the conventional cell, and run from Γ up to the wave that doubles the primitive cell. A point with * is interpolated, which is least sure for the lowest branches, and can make a real mode imaginary, or an imaginary one real. At ζ = 0 the longitudinal modes have their shift for that direction. A mode with * that lies below the lowest calculated one may be the interpolation's own error."]}, "run_times": {"this_property": ["Our DFT code, r²SCAN single point, 9 runs (10 atoms, 128 k-points): 6 to 17 s each on 4 vCPUs (AMD EPYC), summing to 2.2 min.", "Our DFT code, r²SCAN single point, 21 runs (20 atoms, 64 k-points): 9 to 15 s each on 16 vCPUs, summing to 4.1 min.", "Our DFT code, r²SCAN DFPT permittivity and Born charges with their ground state (10 atoms, 5×5×5 k-mesh, further k-points of its own for the field's response): 12 s on 16 vCPUs (AMD EPYC).", "phonopy, phonon spectrum and thermal properties from given force constants (10 atoms): 2 s on 4 vCPUs (AMD EPYC).", "phonopy, phonon spectrum and thermal properties from given force constants (10 atoms): 9 s on 1 vCPU (Intel Xeon).", "phonopy, phonon density of states from given force constants (10 atoms): 3 s on 1 vCPU (Intel Xeon).", "phonopy, phonon dispersion from given force constants (10 atoms): 1 s on 1 vCPU (Intel Xeon).", "Together these used 78 vCPU-minutes."]}}